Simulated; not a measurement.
{"formula": "CsGdPo2", "space_group": "R-3m", "property": "refractive index and optical absorption", "method": {"name": "r²SCAN+rVV10 by independent particles, moved to HSE06's gap, without excitons, local fields, phonons or spin–orbit coupling", "program": "dft", "known_error": "In our test on PbTe, whose gap spin–orbit coupling nearly closes, this method falsely made it a solar cell of 28% efficiency."}, "notes": ["In a magnet one shift for all transitions is crude, and those within an ion's own shell, which colour many such crystals, are missing. If p, d or f levels of Po form a band edge, spin–orbit coupling mixes them, which can brighten a weak or forbidden transition, though not one that parity forbids, and can shrink the spread between polarisations. r²SCAN+rVV10 misplaces the f levels of Gd, so the transitions from or to them are unreliable.", "The onsets share the error of HSE06's gap. We have no test against measurement on compounds of Po or At, and in our tests on 56 of Tl, Pb or Bi, HSE06 without spin–orbit coupling missed the measured gap by 0.5 eV on average, and was usually too wide.", "The remaining notes are on the crystal's structure and ground state.", "Nearly all the compounds of Po from which the hull is built are copies of like elements' compounds, so a missing competing phase is likelier than usual.", "Without spin–orbit coupling, the gap in r²SCAN+rVV10 of a compound of Pb, Bi or Po can be far wider than the real one, as it is in PbTe and Bi₂Te₃.", "With spin–orbit coupling a gap in r²SCAN+rVV10 is usually too narrow, so it needn't be nearer the real one than the gap without.", "r²SCAN+rVV10 can choose the wrong magnetic order, or give one to a crystal that really has none."], "caution": "Some of these results are doubtful; see the notes after them.", "values": {"refractive_index_at_long_wavelengths": 2.65, "electronic_permittivity": 7.03, "refractive_index_at_589_nm": 3.21, "refractive_index_at_589_nm_by_polarisation": {"across c": 3.35, "along c": 2.9}, "birefringence_at_long_wavelengths": 0.165, "birefringence_at_589_nm": 0.451, "abbe_number": null, "onset_of_direct_absorption_at_1_per_μm_eV": 1.95, "onset_above_band_gap_eV": 0.3, "onset_of_direct_absorption_at_10_per_μm_eV": 2.49, "direct_absorption_at_589_nm_per_μm": 1.7, "efficiency_of_an_ideal_solar_cell_0.5_μm_thick_by_direct_absorption_percent": 20.0}, "structure": {"cell": {"a": 4.637, "c": 27.101}, "sites": [["Cs", "3a", 0, 0, 0], ["Gd", "3b", 0, 0, 0.5], ["Po", "6c", 0, 0, 0.2318]], "relaxed_in": "r²SCAN+rVV10", "starting_structure": "a guess, made by putting other elements into another crystal's structure, with its cell estimated from like compounds, by learned potentials and a fit to DFT's volumes"}, "ground_state": {"method": "r²SCAN+rVV10", "program": "dft", "energy_above_hull_meV_per_atom": 0, "magnetic_order": "antiferromagnetic"}, "notes_on_the_results": {"notes": ["Spin–orbit coupling takes much of r²SCAN+rVV10's gap, so this spectrum, which lacks it, may be far from the real one.", "Every transition is moved up by 0.29 eV, which makes the least direct gap 1.78 eV, as in HSE06. The band gap in HSE06 is 1.65 eV, and without phonons nothing is absorbed between the two.", "The transition across r²SCAN+rVV10's least direct gap is weak: its Kane energy 2|p|²/m is 0.28 eV, as a mean over polarisations (0.42 across c and 0.00 along c). That is summed over the 2 transitions within about 0.03 eV of the lowest. The first transition at that point whose mean Kane energy is 1 eV or more lies 0.71 eV higher.", "Some polarisation reaches 1 per μm at 1.83 eV, and at 2.36 eV all of them do, a spread of 0.53 eV. By axis, it is first reached at 1.90 eV across c and 2.35 eV along c.", "Up to 9 eV, the mean ε₂, smoothed by 0.1 eV, has peaks of 11 at 2.9 eV, 9.0 at 4.8 eV and 9.1 at 5.5 eV.", "Light of 589 nm lies above the direct gap, so the index there is the real part of a complex one, which we haven't tested and which can change fast with the wavelength. The mean index rises by 0.7546 from 656 to 486 nm, for an Abbe number of 2.9, which doesn't count, since the crystal absorbs at or near those wavelengths.", "Sunlight (AM1.5G) offers 24.0 mA/cm² above the band gap of 1.65 eV, of which a film 500 nm thick on a mirror, with no reflection at its front, absorbs 16.2 by direct transitions. With only the radiative loss of a perfect absorber with that gap, a film's efficiency would be 20.0%.", "The order of its spins splits polarisations that the given structure makes alike, so the spread of the onsets is unsure, and the birefringence may owe something to that order.", "Spin–orbit coupling, which is left out, narrows the band gap by an estimated 0.69 eV, and may move the onsets by as much. The absorption at 589 nm could then be much stronger. A solar cell's efficiency could be far from this one."]}, "run_times": {"this_property": ["HSE06 single point with band energies (8 atoms, 25 k-points, bands at 5 k-points, spin-polarised): 75 s on 16 vCPUs (Intel Xeon).", "PBEsol+U single point (8 atoms, 10 k-points, spin-polarised): 11 s on 4 vCPUs (Intel Xeon).", "HSE06 single point (8 atoms, 25 k-points, spin-polarised): 36 s on 16 vCPUs (Intel Xeon).", "r²SCAN+rVV10 single point with independent-particle optics, 2 runs (8 atoms, 128 k-points, spin-polarised): 50 s (1 k-point for the optics, 39 empty bands) and 28 min (80 empty bands, k·p interpolation between the k-points) on 16 vCPUs (Intel Xeon).", "Together these used 8.3 vCPU-hours."]}}